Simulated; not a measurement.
{"film": "amorphous In–Sb oxide (In:Sb = 5:1)", "atoms_in_a_cell": {"In": 50, "Sb": 10, "O": 100}, "method": "Plane-wave PAW calculations in our DFT code, on periodic amorphous cells of 52 to 72 metal atoms, which a learned potential quenched and r²SCAN relaxed. The other methods are single points there, and the nuclei are at rest. DD-PBE0 has 1/ε∞ of exact exchange, and HISS is a double range-separated hybrid. DD-RSH-CAM has Thomas and Fermi's range here, counting any filled outer d shells, which isn't fitted to ε(q) as the published method's is. In the gaps that share is 0.25 and that range 1.27 Å⁻¹, while for ε∞ DD-PBE0's share is 1.11 over r²SCAN's ε∞ of the cell. The structures are from the one k-point (¼, ¼, ¼), and the levels and masses from a 2×2×2 mesh that includes Γ. Permittivities are by perturbation theory, with the field on a shifted 2×2×2 mesh in r²SCAN, and at that one k-point in DD-PBE0, which lowered a hybrid's ε∞ by 1% in a cell of InGaZnO₄. The middle of the smooth cutoff is at 540 eV, or 510 in the hybrids and 570 in TASK, and the ageing's trials were at 330.", "film's_making": "The film is modelled by 6 cubic and periodic cells of 160 atoms, with no surface and no hydrogen of their own. They're fully oxidised (In at +3, Sb at +5), so no cation dopes them, and they have no carriers. A learned potential cooled each from a melt, at 30 K/ps from 1,900 to 700 K, at no pressure. Its cations began mixed at random, and cells so small can't show whether they would separate. 4 more of this film's cells were dropped for an O–O bond. r²SCAN relaxed the cells to zero pressure, though a cube keeps a shear stress, mostly of 1 to 2 GPa, and aged them: it put a vacancy (neutral, and +2) or a proton at each O, or a hydride beside each metal atom, relaxed, undid that and relaxed again, and kept forms that were over 0.04 eV lower with no O–O or metal–metal bond. A wider search can still find lower ones. A sputtered or ALD film isn't made so, and its structure may differ.", "definitions": "The gap is from the highest filled level to the lowest empty one. The former is a localised tail state, so it isn't a Tauc gap. An edge's zero is the electrostatic potential within 0.5 Å of the O nuclei, less the free atom's, as a mean. It depends on the PAW datasets, so only changes between films in one method mean anything. Those aren't band offsets, since the zero moves with O's neighbours, as a core level does. The mass is the mean of three at the conduction band's minimum, with no carriers. The ions' part is harmonic and at fixed strain, and one soft mode can raise it greatly, so a film's is its cells' median. A metal atom is bonded to each O within 2.65 Å for In and 2.55 Å for Sb. The number of atoms that a state is spread over is the inverse of the sum of their shares' squares. Bragg strength is the mean of the three largest |⟨exp(ik·r)⟩|², and crystal-like atoms are counted by Steinhardt's q₆, each for the more ordered of the cations and the anions. A cell that passed 0.35 or 25% was dropped.", "known_errors": "The following tests are of the same methods in amorphous In–Ga–Zn oxides, and not in this film. In one cell of InGaZnO₄, Γ alone gave gaps within 0.05 eV (1.1%) of this mesh's in r²SCAN, TASK, HSE06, PBE0, DD-RSH-CAM and G₀W₀, and finer meshes raised r²SCAN's ε∞ by 0.4%. G₀W₀'s gap there, at Γ, was 21% wider from HSE06 than from r²SCAN. Before any ageing, eight cells of InGaZnO₄ that were three times as large had mean gaps at Γ 11 ± 4% narrower in r²SCAN and 7 ± 2% in HSE06 than eight of 168 atoms (with standard errors). So the gap isn't converged in size, probably since a larger cell holds a deeper tail state. In r²SCAN those cells were 1.3 ± 0.8% denser, and their mean bonds 0.1 to 0.2% longer. For ten cells drawn at random across the films, r²SCAN in VASP (at 600 eV, with its own PAW datasets) gave gaps at Γ 1.2 to 2.7% narrower than our DFT code's, and pressures of 0.8 to 1.1 GPa, which our DFT code's stiffnesses turn into 0.8 to 1.2% more volume. With harder datasets, at 750 eV and Γ alone, one of them had −0.6 GPa.", "lab_check": "Measured amorphous oxides with Sn, Si or Mg were compared with the nearest of our films, or with a mean of two. Films with W, Al, Hf or any other added cation weren't checked, nor were any masses, edges or permittivities. Four densities, of In–Si and In–Sn oxides, were 7.2% off in r²SCAN (root mean square), and their changes by 60% of the measured ones, which misses our bars of 5 and 50%. In–Si's three were 5 to 9% too high and In–Sn's 4% too low, but they were measured in different ways. With no bar set, ours were 16 and 21% denser than an ALD Sn–Zn oxide and SnO₂ from solution. The peaks of nine In–O, Sn–O and Zn–O bond lengths were 0.8% off (root mean square), within our bar of 2%. Against six measured gaps of oxides with Sn or Mg, HSE06's were 17 to 45% too narrow (31% on average), which misses our bar of 15%, r²SCAN's 63% and TASK's 36%, while DD-RSH-CAM's were on average 18% too wide. HISS's and DD-PBE0's were 12 and 15% off, either way (root mean squares). No method gave the changes from film to film better than guessing none, though the papers' ways of reading a gap differ by about as much as their films do. A measured gap is an extrapolated onset, which leaves out the tail states that set these.", "cell": 4, "structure_in_r²SCAN": {"cube's_side_Å": 12.7614, "positions_Å": ["In 8.307 6.410 12.438", "In 5.498 9.089 12.210", "In 2.652 8.777 3.038", "In 4.858 11.399 5.706", "In 12.291 1.434 10.907", "In 6.620 11.734 10.732", "In 10.649 8.593 7.383", "In 2.478 3.325 2.901", "In 11.356 4.501 12.250", "In 10.865 2.183 7.598", "In 8.357 9.559 1.190", "In 10.300 12.076 9.498", "In 2.348 3.105 11.938", "In 11.977 3.534 2.610", "In 10.732 0.537 1.953", "In 0.497 4.055 9.408", "In 3.153 0.107 11.137", "In 3.100 6.322 11.057", "In 0.644 3.849 5.830", "In 7.513 8.258 6.426", "In 5.810 8.883 3.698", "In 11.362 7.545 1.409", "In 9.458 1.440 4.845", "In 4.819 5.945 1.193", "In 5.761 1.664 3.485", "In 1.311 10.093 6.481", "In 10.575 5.525 5.715", "In 7.809 6.317 3.164", "In 6.272 4.241 10.918", "In 1.272 0.523 1.123", "In 7.814 11.826 7.386", "In 8.784 6.050 8.861", "In 4.216 5.471 4.591", "In 0.040 10.771 2.840", "In 0.439 0.716 4.582", "In 11.134 11.649 6.025", "In 11.431 7.568 10.816", "In 4.141 10.382 8.914", "In 4.604 11.313 1.649", "In 5.706 7.289 9.694", "In 8.622 3.348 1.534", "In 11.131 10.790 12.341", "In 8.231 9.218 9.460", "In 0.190 7.302 4.595", "In 4.795 1.222 8.557", "In 5.010 2.351 0.607", "In 0.277 10.424 9.552", "In 3.446 4.823 8.296", "In 7.536 12.675 0.845", "In 1.273 0.385 7.970", "Sb 1.454 6.285 1.061", "Sb 7.778 2.636 8.296", "Sb 3.799 7.946 6.504", "Sb 0.729 6.882 8.244", "Sb 9.918 8.769 3.865", "Sb 7.624 11.504 3.909", "Sb 7.168 3.959 5.320", "Sb 2.306 9.762 12.556", "Sb 3.552 2.256 5.787", "Sb 9.055 1.800 11.433", "O 2.476 4.119 10.064", "O 9.852 7.881 9.384", "O 9.379 6.823 6.887", "O 4.810 12.219 9.911", "O 6.246 2.723 9.516", "O 5.570 8.033 5.651", "O 2.768 0.950 9.233", "O 8.675 12.257 5.383", "O 9.001 1.493 9.454", "O 5.988 12.539 4.323", "O 10.960 10.301 10.315", "O 10.838 7.130 4.248", "O 11.364 9.275 2.653", "O 1.623 1.884 6.328", "O 11.497 12.177 3.875", "O 10.659 2.838 11.206", "O 12.534 12.498 9.399", "O 6.819 0.992 7.713", "O 7.258 7.498 8.359", "O 3.453 9.898 6.209", "O 8.667 9.722 7.430", "O 6.798 10.227 5.130", "O 3.564 9.828 11.022", "O 9.142 11.238 0.359", "O 4.104 6.022 6.704", "O 2.400 6.727 9.198", "O 8.946 4.038 8.997", "O 12.089 10.161 7.483", "O 7.537 8.349 12.524", "O 10.119 6.039 11.532", "O 5.776 11.085 7.575", "O 8.991 2.422 6.741", "O 2.598 5.164 12.689", "O 6.165 11.093 12.651", "O 0.951 9.306 4.448", "O 8.356 0.126 2.768", "O 9.238 1.469 0.650", "O 4.158 10.237 3.518", "O 0.446 7.266 2.435", "O 0.081 8.335 9.405", "O 6.245 9.414 10.206", "O 10.919 8.691 12.519", "O 7.634 2.368 4.383", "O 11.505 3.990 6.785", "O 12.166 7.133 6.783", "O 2.068 10.898 8.424", "O 12.054 11.864 1.075", "O 4.424 8.383 8.311", "O 10.530 4.455 1.402", "O 7.368 6.047 10.598", "O 6.332 5.495 4.539", "O 1.341 1.015 11.817", "O 12.495 6.280 0.048", "O 11.372 1.181 5.800", "O 12.530 2.208 8.840", "O 6.024 7.306 2.383", "O 1.412 12.414 3.024", "O 1.463 9.749 1.587", "O 9.053 10.349 3.185", "O 10.546 9.628 5.457", "O 8.819 4.854 4.620", "O 8.033 3.385 11.970", "O 0.729 10.411 11.635", "O 7.423 0.682 11.645", "O 0.616 2.683 3.933", "O 9.954 12.485 7.565", "O 5.323 3.093 5.135", "O 5.195 4.338 12.663", "O 3.053 6.952 1.956", "O 4.003 2.966 7.537", "O 1.917 7.774 12.353", "O 10.495 0.269 11.345", "O 2.815 2.226 1.143", "O 4.891 7.117 11.902", "O 2.880 11.785 0.235", "O 4.149 1.916 11.541", "O 6.676 10.480 2.384", "O 0.633 12.079 6.172", "O 2.728 3.998 5.112", "O 12.355 1.811 1.372", "O 3.990 9.413 0.904", "O 8.148 8.002 4.432", "O 6.646 2.675 1.882", "O 4.066 0.493 6.518", "O 12.275 5.882 9.485", "O 3.558 1.651 3.920", "O 4.797 5.441 9.775", "O 7.802 5.317 1.363", "O 12.493 5.251 4.579", "O 1.015 4.587 1.962", "O 1.818 7.984 6.947", "O 8.241 11.336 9.553", "O 1.309 5.018 7.560", "O 6.965 4.133 7.190", "O 0.293 3.516 11.478", "O 3.186 7.400 4.641", "O 5.468 0.426 1.584", "O 10.202 2.314 3.115", "O 9.290 7.773 2.102", "O 4.190 4.561 2.710"], "greatest_shear_stress_from_being_held_cubic_GPa": 1.1}, "network_in_r²SCAN": {"percent_of_atoms_by_their_number_of_bonds": {"In": {"4": 2, "5": 34, "6": 62, "7": 2}, "Sb": {"5": 10, "6": 90}, "O": {"2": 2, "3": 55, "4": 43}}, "bonds'_quartiles_Å": {"In–O": [2.112, 2.174, 2.246], "Sb–O": [1.957, 1.98, 2.031]}, "percent_of_linked_polyhedra_that_share": {"a corner": 70, "an edge": 29, "a face": 1}, "radius_of_a_cell's_widest_void_to_the_nuclei_Å": 2.3, "Bragg_strength": 0.28, "percent_of_crystal-like_atoms": 5, "mean_Bader_charges_e": {"In": 1.95, "Sb": 3.04, "O": -1.28}}, "edge_states_in_HSE06": {"highest_filled": {"atoms_that_it_is_spread_over": 11, "percent_on": {"In": 5, "Sb": 0, "O": 95}}, "lowest_empty": {"atoms_that_it_is_spread_over": 148, "percent_on": {"In": 41, "Sb": 6, "O": 53}}}, "warnings_on_these_values": ["permittivities: soft_polar_mode", "DD-PBE0's ε∞: coarse_field_mesh"], "values": {"gap, in eV": {"r²SCAN": 1.24, "TASK": 2.14, "HSE06": 2.21, "HISS": 3.16, "DD-PBE0": 2.9, "DD-RSH-CAM": 3.61}, "valence edge against a reference at the O atoms, in eV": {"r²SCAN": -10.47, "TASK": -11.01, "HSE06": -11.2, "HISS": -12.23, "DD-PBE0": -11.61, "DD-RSH-CAM": -12.32}, "conduction edge against a reference at the O atoms, in eV": {"r²SCAN": -9.23, "TASK": -8.88, "HSE06": -8.99, "HISS": -9.07, "DD-PBE0": -8.71, "DD-RSH-CAM": -8.71}, "electron's effective mass, in m₀": {"r²SCAN": 0.197, "TASK": 0.243, "HSE06": 0.216}, "optical permittivity ε∞": {"r²SCAN": 4.48, "DD-PBE0": 4.06}, "ions' part of the static permittivity": {"r²SCAN": 12.0}, "density, in g/cm³": {"r²SCAN": 6.84}, "mean In–O bond, in Å": {"r²SCAN": 2.196}, "mean Sb–O bond, in Å": {"r²SCAN": 1.992}, "mean number of bonds of In": {"r²SCAN": 5.64}, "mean number of bonds of Sb": {"r²SCAN": 5.9}, "mean number of bonds of O": {"r²SCAN": 3.41}}, "ageing_in_r²SCAN": {"trials": 588, "distinct_lower_forms_found,_summed_over_their_rounds": 1, "lower_forms_taken": 1, "each_cell's_fall_in_energy_eV": [0.06], "like_trials_afterwards_at_random_sites": 24, "falls_of_over_0.04_eV_in_those": []}, "note_on_the_runs": "A run of the ageing, or of its test, holds up to about 50 relaxations, of which only the longest gives the steps and atoms below. A figure in a warning there is one run's.", "run_times": ["anneals by molecular dynamics, and relaxations with a learned potential, and not DFT, 3 runs (160 atoms): 92 to 477 s each on one shared H100.", "r²SCAN relaxation of the atoms and the volume, in our DFT code, 2 runs (160 atoms): 81 to 92 s each on 16 vCPUs (Intel Xeon).", "rough r²SCAN relaxations that age the cell, in our DFT code, 196 runs (159 to 161 atoms): 216 to 2,920 s each on 8 vCPUs (AMD EPYC, Intel Xeon).", "r²SCAN relaxations of the ageing's lower forms, in our DFT code (160 atoms): 168 s on 16 vCPUs (Intel Xeon).", "permittivities by perturbation theory, in r²SCAN and then DD-PBE0, in our DFT code (160 atoms): 79 s on one H100.", "single points in r²SCAN, TASK, HSE06, HISS, DD-PBE0, DD-RSH-CAM, with the search for lower states, in our DFT code (160 atoms): 194 s on one H100.", "effective masses by perturbation theory, in r²SCAN, TASK and HSE06, in our DFT code (160 atoms): 21 s on one H100.", "r²SCAN relaxations that test the cell's ageing, in our DFT code (160 atoms): 1,571 s on 16 vCPUs (AMD EPYC)."]}